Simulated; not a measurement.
{"formula": "Y4Fe7Ge6", "space_group": "Im-3m", "property": "electric field gradients and quadrupole couplings", "method": {"name": "r²SCAN", "program": "dft", "known_error": "In our tests on 74 crystals, none a known magnet or with a U, 83 quadrupole couplings lay typically 10% from the measured ones, but small ones can be far off, and in four salts with nearly degenerate d orbitals Fe's Mössbauer splittings were mostly 1.6 to 3 times too large."}, "notes": ["The gradients are for atoms at rest. Vzz is the tensor's principal value of largest size. A coupling is the size of eQVzz/h, for the isotope's tabulated quadrupole moment Q (Stone, IAEA, INDC(NDS)-0833, 2021). A site's number counts its element's sites in the structure's order.", "The gradients are those of the magnetic state, whose order, uneven filling of the orbitals or slight distortion can give a site a gradient or an asymmetry that the structure's symmetry forbids. Where it makes a site's atoms differ, the largest is given. An NQR line leaves out the hyperfine field of that order, which would split it.", "The remaining notes are on the crystal's structure and ground state.", "r²SCAN puts the magnetic metals Cr, Fe and Co too low in energy beside many of their compounds, so one that has been made can seem unstable, most of all where that element is among its competing phases.", "r²SCAN can give a metal moments that are too large, or that the real one lacks, and can choose the wrong order."], "values": {"sites": {"Y": {"Vzz_1e21_V_per_m2": 8.73, "asymmetry": 0.0}, "Fe1": {"Vzz_1e21_V_per_m2": 0.0}, "Fe2": {"Vzz_1e21_V_per_m2": -1.21, "asymmetry": 0.64}, "Ge": {"Vzz_1e21_V_per_m2": 10.4, "asymmetry": 0.06, "Vzz_axis": "along ⟨100⟩ (towards a neighbouring Fe)", "isotope": "73Ge", "quadrupole_coupling_size_MHz": 49.3, "highest_NQR_line_MHz": 8.22}}}, "structure": {"cell": {"a": 8.338}, "sites": [["Y", "8c", 0.25, 0.25, 0.25], ["Fe", "2a", 0, 0, 0], ["Fe", "12d", 0.25, 0, 0.5], ["Ge", "12e", 0.3281, 0, 0]], "relaxed_in": "r²SCAN", "starting_structure": "a guess, made by putting other elements into a known structure and scaling its cell"}, "ground_state": {"method": "r²SCAN", "program": "dft", "energy_above_hull_meV_per_atom": 205, "magnetic_order": "antiferromagnetic"}, "notes_on_the_results": {"notes": ["Among the atoms of Ge, Vzz lies along 3 different directions.", "By Löwdin's projections, Ge's p orbital along the axis of Vzz holds 0.97 electrons, and the two across it 1.15 each on average. These counts move charge from anions to cations, so they compare only between sites with like neighbours, and to about 0.03 electron. In our tests an imbalance of under 0.2 electron followed the gradient poorly.", "At Y and Fe2, a coarser mesh of k-points may change the gradient by up to a quarter, or by 0.04 × 10²¹ V/m² where it is small."]}, "run_times": {"this_property": ["r²SCAN single point with electric field gradients, 2 runs (34 atoms, spin-polarised): 23 s (5×5×5 k-mesh) and 37 s (250 k-points) on 16 vCPUs (AMD EPYC).", "r²SCAN single point (34 atoms, 256 k-points, spin-polarised): 52 s on 16 vCPUs (AMD EPYC).", "Together these used 30 vCPU-minutes."]}}